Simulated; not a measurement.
{"formula": "Mo3Fe8Ru", "space_group": "P3m1", "property": "band gap", "method": {"name": "HSE06, without phonons or spin–orbit coupling", "program": "dft", "known_error": "In our tests HSE06 closed several narrow gaps, of up to 0.3 eV, and an optical one of 0.75 eV. A zero can also be false where the real crystal has a lower symmetry."}, "notes": ["The remaining notes are on the crystal's structure and ground state.", "r²SCAN puts the magnetic metals Cr, Fe and Co too low in energy beside many of their compounds, so one that has been made can seem unstable, most of all where that element is among its competing phases.", "r²SCAN can give a metal moments that are too large, or that the real one lacks, and can choose the wrong order."], "caution": "The crystal's structure or ground state is in some doubt; see the notes after the results.", "values": {"band_gap_eV": 0.0}, "structure": {"cell": {"a": 4.796, "c": 7.771}, "sites": [["Mo", "1a", 0, 0, 0], ["Mo", "1a", 0, 0, 0.3731], ["Mo", "1b", "1/3", "2/3", 0.4987], ["Fe", "1c", "2/3", "1/3", 0.4358], ["Fe", "1c", "2/3", "1/3", 0.9362], ["Fe", "3d", 0.4968, 0.5032, 0.1846], ["Fe", "3d", 0.8363, 0.1637, 0.6883], ["Ru", "1b", "1/3", "2/3", 0.8774]], "relaxed_in": "r²SCAN", "starting_structure": "a calculated one from the Alexandria database"}, "ground_state": {"method": "r²SCAN", "program": "dft", "energy_above_hull_meV_per_atom": 155, "band_gap_eV": 0.0, "magnetic_order": "ferromagnetic"}, "notes_on_the_results": {"notes": ["Neither spin has a gap at the Fermi level in HSE06.", "The remaining notes are on the crystal's structure and ground state.", "The ground state leaves out spin–orbit coupling, which is strong on Ru, and can change or remove the moments, and with them the order and any gap."]}, "run_times": {"this_property": ["HSE06 single point with band energies (12 atoms, 144 k-points, bands at 7 k-points, spin-polarised): 3.0 min on 16 vCPUs (AMD EPYC).", "HSE06 single point (12 atoms, 144 k-points, spin-polarised): 1.8 min on 16 vCPUs (AMD EPYC).", "Together these used 76 vCPU-minutes."]}}